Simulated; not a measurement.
{"formula": "Fe2O(SO4)2", "space_group": "C2/m", "property": "thermal expansion", "method": {"name": "harmonic phonons by finite displacements in r²SCAN+U", "program": "Our DFT code for the forces and phonopy 4.13 for the interpolation, with our own scripts for the force constants and sums", "known_error": "In our tests of r²SCAN, 11 of 136 crystals with a measured structure had an imaginary mode, and in 7 crystals whose lowest mode was at 20i to 73i cm⁻¹, VASP's lay within 9 cm⁻¹ of it."}, "notes": ["Its magnetic state has less symmetry than its space group, as has any distortion that comes with it, which can split modes, and where it makes two kinds of one named point, the softer is listed.", "Wavevectors q are in the reciprocal axes of the conventional cell.", "The remaining notes are on the crystal's structure and ground state.", "In our tests on oxides, the gap in r²SCAN with a U missed measured ones by 0.5 eV on average, and was about as often too wide as too narrow.", "r²SCAN+U can choose the wrong magnetic order, or give one to a crystal that really has none."], "caution": "Some of these results are doubtful; see the notes after them.", "structure": {"cell": {"a": 12.9, "b": 6.359, "c": 10.021, "beta": 130.92}, "sites": [["Fe", "4i", 0.0517, 0, 0.4056], ["Fe", "4i", 0.3009, 0, 0.8549], ["S", "4i", 0.1644, 0, 0.0314], ["S", "4i", 0.3922, 0, 0.6267], ["O", "4i", 0.0328, 0, 0.8499], ["O", "4i", 0.124, 0, 0.6474], ["O", "4i", 0.2423, 0, 0.4844], ["O", "4i", 0.2804, 0, 0.0326], ["O", "4i", 0.4271, 0, 0.8023], ["O", "8j", 0.047, 0.3155, 0.3865], ["O", "8j", 0.1745, 0.1864, 0.1262]], "relaxed_in": "r²SCAN+U (U = 2.5 eV on Fe)", "starting_structure": "a calculated one from the Materials Cloud three-dimensional crystals database, as copied in the data set Massive Atomic Diversity"}, "values": {"mean_linear_expansion_at_300_K_1e-6_per_K": null}, "ground_state": {"method": "r²SCAN+U", "program": "our DFT code", "energy_above_hull_meV_per_atom": 5, "magnetic_order": "antiferromagnetic"}, "notes_on_the_results": {"notes": ["No expansion was calculated, since the quasi-harmonic approximation needs every phonon to be real.", "There are imaginary modes at 3 of the 10 wavevectors that were calculated. The lowest calculated mode is 18i cm⁻¹ at q = (1/2, 0, −1/2). It has 79% of its kinetic energy on O and 16% on Fe. O moves furthest. So the crystal would probably distort at 0 K, unless zero-point motion prevents it. Heat can make such a structure stable, which harmonic phonons can't show."]}, "run_times": {"this_property": ["Our DFT code, r²SCAN+U single point, 474 runs (spin-polarised): from 67 s (52 atoms, 48 k-points) to 10 min (208 atoms, 12 k-points) on 16 vCPUs (AMD EPYC), summing to 26 h.", "Our DFT code, PBEsol+U single point, 2 runs (52 atoms, spin-polarised): 16 s (18 k-points) and 33 s (72 k-points) on 16 vCPUs (AMD EPYC).", "Our DFT code, PBEsol+U relaxation (52 atoms, 18 k-points, spin-polarised, 8 steps): 31 s on 16 vCPUs (AMD EPYC).", "Our DFT code, PBEsol+U single point with band energies, 3 runs (52 atoms, 72 k-points, spin-polarised): from 53 s (bands at 15 k-points) to 1.7 min (bands at 84 k-points) on 16 vCPUs (AMD EPYC), summing to 3.9 min.", "Our DFT code, PBEsol+U DFPT permittivity and Born charges with their ground state (52 atoms, 30 k-points, 48-point k-mesh for the field's response in a reduced basis, spin-polarised): 13 min on 32 vCPUs (AMD EPYC).", "phonopy, phonon spectrum and thermal properties from given force constants (26 atoms): 15 s on 4 vCPUs (AMD EPYC).", "phonopy, phonon density of states from given force constants (26 atoms): 7 s on 4 vCPUs (AMD EPYC).", "Together these used 419 vCPU-hours."]}}